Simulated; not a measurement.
{"formula": "YAs", "space_group": "Fm-3m", "property": "surface energy and work function", "of": {"face": "(1 0 0)", "termination": "YAs, with YAs at 2.91 Å beneath it as cut"}, "method": {"name": "r²SCAN on a slab", "program": "dft", "known_error": "In our r²SCAN tests, work functions were 0.2 eV too low on average and up to 0.7 (37 faces of 16 crystals), and five elements' mean surface energies within 21% of measurement; compounds' are untested."}, "notes": ["The surface stress is rough: in our test on one face of a metal, it went from 0.8 to 1.9 N/m with the mesh and the thickness.", "The cut breaks 11.8 Y–As (2.91 Å) bonds per nm², for the two new faces together.", "The slab is bare and stoichiometric. A learned potential (PET-OMat) chose its cut and starting positions, from which r²SCAN relaxed it. A reconstruction may have been missed, and no other thickness was tried."], "structure": {"cell": {"a": 5.825}, "sites": [["Y", "4a", 0, 0, 0], ["As", "4b", 0.5, 0.5, 0.5]], "relaxed_in": "r²SCAN", "starting_structure": "a measured one from the Crystallography Open Database", "slab": {"atoms": 10, "thickness_A": 14.6, "surface_cell": {"a": 4.12, "b": 4.12, "gamma": 90.0}}}, "values": {"surface_energy_J_per_m2": 0.74, "work_function_eV": 3.93, "tensile_surface_stress_averaged_over_directions_N_per_m": 1.4, "outer_atoms_move_out_from_slab_middle_A": {"Y": -0.1, "As": 0.06}}, "ground_state": {"method": "r²SCAN", "program": "dft", "energy_above_hull_meV_per_atom": 0, "magnetic_order": "none"}, "run_times": {"this_property": ["The learned potential PET-OMat, first guess at the structure, which DFT may not use (2 atoms): 7 s on 4 vCPUs (Intel Xeon).", "The learned potential PET-OMat, screening and relaxations of candidate slabs, 3 runs (at most 112 atoms): from 16 s (1 face) to 30 s (7 faces) on 16 vCPUs, summing to 65 s.", "r²SCAN relaxation in a fixed cell (10 atoms, 81 k-points, cell with vacuum, 4 steps): 17 s on 4 vCPUs (Intel Xeon Platinum 8488C).", "r²SCAN relaxation in a fixed cell, 3 runs (cell with vacuum): from 22 s (16 atoms, 63 k-points, 4 steps) to 40 s (32 atoms, 35 k-points, 4 steps) on 16 vCPUs (AMD EPYC), summing to 92 s.", "r²SCAN single point, 5 runs: from 12 s (2 atoms, 4,508 k-points) to 53 s (4 atoms, 2,240 k-points) on 4 vCPUs (AMD EPYC), summing to 2.8 min.", "r²SCAN single point, 3 runs (cell with vacuum): from 22 s (16 atoms, 140 k-points) to 46 s (32 atoms, 70 k-points) on 16 vCPUs (AMD EPYC), summing to 1.7 min.", "r²SCAN single point with band energies (32 atoms, 70 k-points, bands at 22 k-points, cell with vacuum): 68 s on 16 vCPUs (AMD EPYC).", "Together these used 1.7 vCPU-hours.", "These runs were for 4 cuts of its faces together."]}}